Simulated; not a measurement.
{"series": "The size of B on a site of C in metals", "what_changes": "the host", "about": "These values are gathered from the members' own records, and the series may have further members that aren't given here. A pair of members is compared in the methods that have both. The methods disagree on it if two put it in opposite orders, each by more than any stated margin, and it's otherwise too close to tell if one is within that margin. Signs are counted likewise. A percentage is null where the mean size is within the margin. Agreement between methods doesn't show that they're right.", "quantities": [{"quantity": "the relaxation volume, in Å³", "methods_and_checks": ["Plane-wave PAW DFT, from supercells' stresses, with each method on its own lattice. On about 4×4×4 k-points the main method (PBEsol, or RPBE in Fe, Co and Ni) missed 63 measured volumes of solutes and vacancies in elemental metals by just over 25% of their mean size on average, with every clear sign right, which narrowly fails a mark that was set beforehand. It was worst in iron and for both vacancies that were checked, whose contractions came out about twice the measured ones. No compound was checked. The series' departures from straight lines depend on the k-mesh, and are unsure."], "members": [{"member": "rock-salt TaC", "PBEsol": 1.7, "r²SCAN": 1.8, "RPBE": 1.9}, {"member": "rock-salt TiC", "PBEsol": 2.2, "r²SCAN": 2.3, "RPBE": 2.4}], "agreement": {"margin": 0.7, "all methods": {"on_each_member's_sign": {"agree": 2, "disagree": 0}, "on_each_pair's_order": {"agree": 0, "disagree": 0, "too_close_to_tell": 1}}, "r²SCAN against PBEsol": {"on_each_member's_sign": {"agree": 2, "disagree": 0}, "on_each_pair's_order": {"agree": 0, "disagree": 0, "too_close_to_tell": 1}, "mean_difference": 0.1, "mean_absolute_difference_as_percent_of_the_mean_size": 5.1, "mean_absolute_difference_in_changes_between_members_as_percent_of_their_mean_size": null}, "RPBE against PBEsol": {"on_each_member's_sign": {"agree": 2, "disagree": 0}, "on_each_pair's_order": {"agree": 0, "disagree": 0, "too_close_to_tell": 1}, "mean_difference": 0.2, "mean_absolute_difference_as_percent_of_the_mean_size": 10.3, "mean_absolute_difference_in_changes_between_members_as_percent_of_their_mean_size": null}}}]}